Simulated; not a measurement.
{"material": "amorphous Sc₀.₆Ga₀.₄O₁.₅ on monolayer WSe₂", "family": "amorphous insulators on monolayer channels", "design": {"channel": "WSe2", "host": "Sc", "guest": "Ga", "share": 0.4, "nitrogen": 0}, "what": "one periodic stack of amorphous Sc₀.₆Ga₀.₄O₁.₅ and monolayer WSe₂, with two interfaces", "formula": "Ga21Sc31W12H8O82Se24", "method": "A stack is periodic, with one perfect trigonal prismatic sheet of 12 formula units between the two faces of a film of the insulator. The film was melted and quenched alone by the learned potential PET-MAD, with every mass set to 25 u, and four hydrogens on each face, which extra anions balance (two H₂O in an oxide). Restraints kept it within 21 Å, the anions apart, and each hydrogen on an anion near its face. That potential, with D3's dispersion, laid the sheet on the film and set the stack's height. Then r²SCAN+rVV10 relaxed its atoms for up to about eight steps at Γ, and r²SCAN at one other k-point lined up the sheet and the film's middle by the potentials at their atoms. The insulator's edges are medians over 6 cells of the glass alone, which PET-MAD quenched and r²SCAN relaxed. They are from PBE0 with 1/ε∞ of exact exchange, in one snapshot of PET-MAD's zero-point and 300 K vibrations. The sheet is cut from the 2H crystal, as r²SCAN+rVV10 relaxes that. Its edges are the free sheet's in HSE06, each moved as spin–orbit coupling moves r²SCAN's. The code is our DFT code, but for the crystal, the spin–orbit shifts and the glass's ε∞, which are VASP's.", "check_against_measurements": {"summary": "This method failed its check, against 20 barriers for holes by photoemission on MoS₂ and WS₂ of one or more layers. A change of insulator was 1.31 eV off (root mean square), where 0.5 was allowed and predicting no change gives 1.28. The values were 1.0 eV off, and the worst, one each of TiO₂ and ZnO, 2.5 eV. Three changes of channel on silica were 0.95 eV off, against 0.57. Six conduction edges by internal photoemission were from 0.4 eV too low to 1.4 eV too high. These figures are from before hydrogen was tethered to the anions in the melt. The channel's gap, which the barrier for electrons subtracts, is unchecked, as are the density, the permittivity and the bonds.", "properties": {}}, "caveats": ["The barriers rest on the dipoles of the film's faces, which the potential and the assumed amount of hydrogen set, and the standard errors leave that out. The potential feels no long-range field, and nothing keeps a film unpolarised. So a stack's barriers are for the film's middle, between faces whose own can differ by 2 eV. An insulator that is grown on a sheet may meet it quite differently, and its screening of the sheet's gap isn't included.", "A stack has a gap if r²SCAN gives it over 0.3 eV at its one k-point. The others are averaged in, and the mean is unsound if they are the majority.", "By our own rule, a cell is partly crystallised if its cations' strongest Bragg peak is over half a perfect crystal's. Glassy ones have 0.15 to 0.4 of it, and some lie between.", "The hybrid's gaps of these glasses can miss those of real films by about 2 eV either way. Silica's is 9.9 eV against a measured 8.9 (Afanas'ev and Stesmans, 2000).", "The quick quench leaves defects in some films, such as molecules of water, or silicon with under four anions."], "this_stack": {"electron_barrier_ev": 1.606, "hole_barrier_ev": 2.052, "r2scan_gap_at_one_k_point_ev": 2.284}, "mean_of_all_stacks": {"electron_barrier_ev": 1.123, "hole_barrier_ev": 2.538, "percent_with_a_gap": 100.0}, "partly_crystallised": false, "strongest_bragg_peak_of_the_cations": 0.244, "closest_pair_across_without_hydrogen": {"atoms": "Se–O", "angstrom": 3.1}, "hydrogens_on_no_anion": 0, "oxygens_with_two_or_more_hydrogens": 1, "quench_ps": 14.1, "structure_from_learned_potential": {"lattice_angstrom": [[11.424, 0.0, 0.0], [-5.712, 9.894, 0.0], [0.0, 0.0, 24.031]], "sites_fractional": [["W", 0.1825, 0.6665, 0.0665], ["Se", 0.8464, 0.3318, 0.998], ["Se", 0.8486, 0.334, 0.1364], ["W", 0.3472, 0.9991, 0.0682], ["Se", 0.0148, 0.6661, 0.9973], ["Se", 0.0165, 0.6672, 0.1342], ["W", 0.1786, 0.1643, 0.0683], ["Se", 0.8462, 0.8318, 0.998], ["Se", 0.8491, 0.8339, 0.1361], ["W", 0.3457, 0.4986, 0.069], ["Se", 0.0135, 0.1651, 0.9983], ["Se", 0.0101, 0.1652, 0.1356], ["W", 0.5136, 0.8345, 0.0686], ["Se", 0.1823, 0.4989, 0.9979], ["Se", 0.1789, 0.4994, 0.137], ["W", 0.514, 0.3319, 0.0687], ["Se", 0.1819, 0.0006, 0.9983], ["Se", 0.1792, 0.998, 0.1371], ["W", 0.6817, 0.6661, 0.0681], ["Se", 0.3459, 0.3306, 0.0007], ["Se", 0.3459, 0.3311, 0.1379], ["W", 0.8453, 0.9986, 0.0671], ["Se", 0.5137, 0.6665, 0.0009], ["Se", 0.5144, 0.6665, 0.1375], ["W", 0.6806, 0.166, 0.0682], ["Se", 0.349, 0.8345, 0.9982], ["Se", 0.3461, 0.8323, 0.1375], ["W", 0.8482, 0.4993, 0.0668], ["Se", 0.5138, 0.166, 0.9993], ["Se", 0.514, 0.1654, 0.1377], ["W", 0.0148, 0.8334, 0.0664], ["Se", 0.6793, 0.4984, 0.9988], ["Se", 0.6825, 0.4991, 0.1368], ["W", 0.014, 0.3334, 0.067], ["Se", 0.679, 0.9993, 0.9986], ["Se", 0.681, 0.0001, 0.1377], ["O", 0.7576, 0.522, 0.3415], ["Ga", 0.1655, 0.064, 0.7857], ["Sc", 0.143, 0.1252, 0.441], ["O", 0.2821, 0.4803, 0.5848], ["Sc", 0.7411, 0.6701, 0.5194], ["Ga", 0.7059, 0.4146, 0.4052], ["Ga", 0.1905, 0.9607, 0.3592], ["Sc", 0.2533, 0.8917, 0.7361], ["Ga", 0.8374, 0.8405, 0.2944], ["Sc", 0.362, 0.1648, 0.5333], ["O", 0.0449, 0.2586, 0.5982], ["O", 0.319, 0.7456, 0.6089], ["O", 0.0542, 0.5338, 0.5663], ["O", 0.1566, 0.7061, 0.4644], ["O", 0.4328, 0.9086, 0.7131], ["O", 0.8905, 0.0074, 0.2761], ["O", 0.4597, 0.3741, 0.6693], ["O", 0.4375, 0.5008, 0.2894], ["Sc", 0.8281, 0.1796, 0.6109], ["O", 0.1998, 0.1317, 0.3543], ["O", 0.8514, 0.0844, 0.5394], ["O", 0.5846, 0.336, 0.8264], ["O", 0.9281, 0.4638, 0.7684], ["O", 0.0738, 0.2244, 0.4862], ["Ga", 0.8674, 0.4472, 0.6256], ["O", 0.2943, 0.5314, 0.4802], ["O", 0.0468, 0.7774, 0.7671], ["O", 0.6267, 0.2402, 0.3753], ["O", 0.973, 0.8184, 0.3306], ["Sc", 0.8888, 0.1657, 0.4445], ["O", 0.3773, 0.7125, 0.2855], ["O", 0.6046, 0.0728, 0.5295], ["O", 0.9833, 0.9828, 0.7819], ["Sc", 0.4615, 0.9552, 0.5865], ["Ga", 0.4253, 0.4747, 0.4534], ["Ga", 0.3379, 0.559, 0.3342], ["Ga", 0.3063, 0.6908, 0.4436], ["O", 0.8087, 0.8191, 0.5765], ["O", 0.3768, 0.07, 0.6092], ["O", 0.0281, 0.991, 0.6293], ["Sc", 0.0369, 0.0997, 0.5584], ["O", 0.4499, 0.2545, 0.3074], ["Sc", 0.6283, 0.0559, 0.7169], ["O", 0.723, 0.7752, 0.357], ["Ga", 0.0312, 0.6965, 0.3106], ["Sc", 0.3628, 0.7112, 0.69], ["O", 0.4993, 0.0126, 0.2814], ["O", 0.7267, 0.6773, 0.2571], ["O", 0.1962, 0.3699, 0.3432], ["Sc", 0.6914, 0.8156, 0.6462], ["Sc", 0.4957, 0.0147, 0.4509], ["O", 0.6889, 0.0172, 0.438], ["O", 0.736, 0.8162, 0.467], ["Ga", 0.3856, 0.8683, 0.3211], ["O", 0.7457, 0.7221, 0.8446], ["Sc", 0.6022, 0.8184, 0.4092], ["O", 0.2064, 0.8364, 0.313], ["O", 0.457, 0.4942, 0.774], ["Sc", 0.6034, 0.5214, 0.8232], ["O", 0.5097, 0.2001, 0.4726], ["Sc", 0.87, 0.7661, 0.7728], ["O", 0.2344, 0.0672, 0.7134], ["O", 0.1007, 0.2369, 0.7174], ["Sc", 0.9378, 0.7748, 0.6224], ["Ga", 0.1399, 0.7035, 0.6044], ["O", 0.2479, 0.1998, 0.5955], ["O", 0.0963, 0.9109, 0.4262], ["O", 0.9153, 0.3355, 0.6676], ["Ga", 0.6592, 0.2715, 0.5234], ["O", 0.136, 0.2144, 0.2518], ["O", 0.8717, 0.676, 0.4614], ["Sc", 0.0122, 0.15, 0.3278], ["O", 0.9862, 0.5216, 0.3294], ["O", 0.1548, 0.0375, 0.5136], ["Ga", 0.5718, 0.1873, 0.3001], ["O", 0.9522, 0.0396, 0.4051], ["Ga", 0.4312, 0.1952, 0.7966], ["O", 0.3015, 0.4941, 0.699], ["Sc", 0.1211, 0.408, 0.5301], ["O", 0.4742, 0.7894, 0.4863], ["Sc", 0.0626, 0.433, 0.3807], ["O", 0.2093, 0.6866, 0.7355], ["Sc", 0.6804, 0.9299, 0.5191], ["O", 0.7953, 0.5745, 0.5818], ["O", 0.5511, 0.315, 0.5716], ["O", 0.533, 0.1846, 0.7372], ["O", 0.9212, 0.6138, 0.2466], ["O", 0.8442, 0.808, 0.6934], ["O", 0.5547, 0.4422, 0.406], ["O", 0.3328, 0.2817, 0.4577], ["O", 0.455, 0.4958, 0.8886], ["O", 0.9815, 0.6152, 0.6581], ["O", 0.4423, 0.8508, 0.3908], ["O", 0.1574, 0.8516, 0.6534], ["O", 0.1363, 0.4023, 0.8026], ["O", 0.7927, 0.0268, 0.6769], ["O", 0.768, 0.2009, 0.7655], ["Ga", 0.4905, 0.5457, 0.6984], ["O", 0.0028, 0.4093, 0.4607], ["Sc", 0.9651, 0.5639, 0.4969], ["O", 0.0533, 0.7654, 0.5528], ["Ga", 0.0275, 0.623, 0.7339], ["O", 0.5374, 0.5619, 0.5135], ["Sc", 0.9642, 0.0326, 0.7015], ["Ga", 0.8238, 0.4484, 0.2892], ["Sc", 0.4368, 0.2268, 0.3962], ["O", 0.3441, 0.9571, 0.5125], ["O", 0.8099, 0.3213, 0.5675], ["O", 0.7455, 0.5619, 0.767], ["Ga", 0.6214, 0.4738, 0.6157], ["O", 0.9239, 0.2395, 0.3664], ["Sc", 0.4332, 0.6422, 0.5534], ["Ga", 0.2097, 0.0354, 0.6379], ["Ga", 0.1619, 0.8677, 0.4922], ["Ga", 0.263, 0.3746, 0.7643], ["O", 0.7063, 0.4009, 0.6686], ["O", 0.3591, 0.027, 0.3925], ["Sc", 0.6034, 0.5691, 0.3375], ["Sc", 0.2247, 0.3363, 0.6402], ["O", 0.2341, 0.6115, 0.375], ["O", 0.7695, 0.412, 0.4728], ["O", 0.5474, 0.7355, 0.7072], ["Sc", 0.5158, 0.2253, 0.657], ["Sc", 0.9602, 0.312, 0.7444], ["O", 0.6207, 0.1142, 0.6407], ["Sc", 0.8887, 0.8269, 0.4144], ["O", 0.7147, 0.2971, 0.2554], ["O", 0.5771, 0.609, 0.6252], ["O", 0.5734, 0.8459, 0.5902], ["O", 0.2869, 0.2426, 0.8037], ["Sc", 0.3067, 0.2992, 0.2948], ["O", 0.4719, 0.6073, 0.3923], ["O", 0.2957, 0.0163, 0.8098], ["Sc", 0.7226, 0.3689, 0.7578], ["H", 0.0872, 0.1415, 0.2261], ["H", 0.8564, 0.6447, 0.2396], ["H", 0.4316, 0.7276, 0.2527], ["H", 0.6745, 0.6824, 0.2266], ["H", 0.3726, 0.4099, 0.8916], ["H", 0.7495, 0.7869, 0.871], ["H", 0.1669, 0.4959, 0.8104], ["H", 0.4631, 0.5475, 0.922]]}, "structure_after_r2scan": {"lattice_angstrom": [[11.424, 0.0, 0.0], [-5.712, 9.894, 0.0], [0.0, 0.0, 24.031]], "sites_fractional": [["W", 0.2308, 0.615, 0.0653], ["Se", 0.8958, 0.2812, 0.996], ["Se", 0.8967, 0.2811, 0.1356], ["W", 0.3971, 0.9486, 0.0659], ["Se", 0.0634, 0.6141, 0.9959], ["Se", 0.0649, 0.6149, 0.1347], ["W", 0.2302, 0.1135, 0.0655], ["Se", 0.8973, 0.7804, 0.9951], ["Se", 0.8976, 0.7827, 0.1338], ["W", 0.3956, 0.4464, 0.0656], ["Se", 0.064, 0.1146, 0.9955], ["Se", 0.0605, 0.1116, 0.1329], ["W", 0.5636, 0.7825, 0.0651], ["Se", 0.2292, 0.4476, 0.9963], ["Se", 0.2291, 0.4474, 0.135], ["W", 0.5638, 0.2814, 0.0663], ["Se", 0.231, 0.9481, 0.9958], ["Se", 0.2299, 0.9473, 0.1355], ["W", 0.7311, 0.6145, 0.065], ["Se", 0.3971, 0.2797, 0.9967], ["Se", 0.3958, 0.2805, 0.1358], ["W", 0.8949, 0.9466, 0.064], ["Se", 0.5635, 0.6145, 0.9963], ["Se", 0.5632, 0.6147, 0.1339], ["W", 0.73, 0.1147, 0.0657], ["Se", 0.3968, 0.7824, 0.9958], ["Se", 0.3972, 0.7814, 0.135], ["W", 0.8967, 0.4478, 0.0657], ["Se", 0.5634, 0.1153, 0.9964], ["Se", 0.564, 0.1148, 0.1359], ["W", 0.0643, 0.7815, 0.0652], ["Se", 0.7298, 0.4469, 0.996], ["Se", 0.7306, 0.4489, 0.1352], ["W", 0.0624, 0.2809, 0.0653], ["Se", 0.7289, 0.9485, 0.9951], ["Se", 0.7302, 0.9476, 0.1349], ["O", 0.753, 0.5407, 0.3414], ["Ga", 0.1445, 0.0736, 0.7889], ["Sc", 0.1353, 0.1421, 0.4405], ["O", 0.2721, 0.4936, 0.5851], ["Sc", 0.7307, 0.6805, 0.518], ["Ga", 0.7059, 0.439, 0.4066], ["Ga", 0.1858, 0.9787, 0.3599], ["Sc", 0.2334, 0.9034, 0.7359], ["Ga", 0.8296, 0.8542, 0.2935], ["Sc", 0.3505, 0.1768, 0.5349], ["O", 0.0347, 0.2752, 0.5986], ["O", 0.3059, 0.7588, 0.6103], ["O", 0.0465, 0.5504, 0.5655], ["O", 0.1493, 0.7233, 0.4643], ["O", 0.4155, 0.9223, 0.7134], ["O", 0.8878, 0.0221, 0.2751], ["O", 0.4414, 0.3867, 0.6701], ["O", 0.429, 0.5156, 0.2902], ["Sc", 0.8183, 0.1936, 0.6121], ["O", 0.1879, 0.145, 0.3531], ["O", 0.8419, 0.0985, 0.5404], ["O", 0.5653, 0.3473, 0.828], ["O", 0.9095, 0.4759, 0.7686], ["O", 0.0652, 0.2406, 0.4862], ["Ga", 0.849, 0.4587, 0.6282], ["O", 0.2858, 0.5477, 0.4809], ["O", 0.0262, 0.7874, 0.7673], ["O", 0.6255, 0.2627, 0.3776], ["O", 0.9654, 0.8332, 0.33], ["Sc", 0.879, 0.1792, 0.4447], ["O", 0.3782, 0.7338, 0.2884], ["O", 0.5952, 0.0868, 0.5317], ["O", 0.963, 0.9936, 0.7843], ["Sc", 0.4513, 0.9697, 0.5885], ["Ga", 0.4177, 0.4923, 0.454], ["Ga", 0.3307, 0.5742, 0.335], ["Ga", 0.2991, 0.7072, 0.4443], ["O", 0.7877, 0.8275, 0.5766], ["O", 0.3623, 0.0825, 0.612], ["O", 0.0108, 0.0009, 0.6272], ["Sc", 0.0289, 0.1179, 0.558], ["O", 0.4469, 0.2754, 0.3103], ["Sc", 0.6137, 0.0655, 0.7177], ["O", 0.7151, 0.7915, 0.3562], ["Ga", 0.0269, 0.7145, 0.3102], ["Sc", 0.3479, 0.7256, 0.6918], ["O", 0.4948, 0.0333, 0.2843], ["O", 0.7209, 0.6906, 0.2566], ["O", 0.19, 0.3849, 0.3451], ["Sc", 0.6783, 0.8299, 0.648], ["Sc", 0.4866, 0.0278, 0.4537], ["O", 0.68, 0.0308, 0.44], ["O", 0.7272, 0.8289, 0.4666], ["Ga", 0.3808, 0.8872, 0.3229], ["O", 0.7214, 0.7347, 0.8458], ["Sc", 0.596, 0.8347, 0.4094], ["O", 0.2018, 0.8543, 0.3143], ["O", 0.4379, 0.5049, 0.7752], ["Sc", 0.5813, 0.5324, 0.8271], ["O", 0.5007, 0.214, 0.4749], ["Sc", 0.8494, 0.7768, 0.7745], ["O", 0.1975, 0.0721, 0.7146], ["O", 0.086, 0.2515, 0.7183], ["Sc", 0.9206, 0.7854, 0.6221], ["Ga", 0.1267, 0.7173, 0.6049], ["O", 0.2345, 0.2118, 0.5965], ["O", 0.0886, 0.9265, 0.426], ["O", 0.9029, 0.3498, 0.6686], ["Ga", 0.6493, 0.2872, 0.5249], ["O", 0.1297, 0.2344, 0.2514], ["O", 0.8636, 0.6895, 0.4599], ["Sc", 0.0045, 0.1654, 0.3276], ["O", 0.9817, 0.5398, 0.3296], ["O", 0.1454, 0.0532, 0.5131], ["Ga", 0.5696, 0.2084, 0.3025], ["O", 0.9433, 0.0548, 0.4055], ["Ga", 0.4129, 0.2066, 0.7983], ["O", 0.2858, 0.5093, 0.6997], ["Sc", 0.1113, 0.4239, 0.5306], ["O", 0.4657, 0.8058, 0.4882], ["Sc", 0.0553, 0.4489, 0.3814], ["O", 0.1923, 0.7005, 0.7366], ["Sc", 0.6723, 0.9403, 0.521], ["O", 0.7786, 0.5873, 0.5838], ["O", 0.5382, 0.3281, 0.5734], ["O", 0.5122, 0.1965, 0.7384], ["O", 0.921, 0.6323, 0.2445], ["O", 0.8323, 0.8211, 0.694], ["O", 0.553, 0.4636, 0.4084], ["O", 0.3253, 0.2993, 0.4572], ["O", 0.4029, 0.443, 0.8852], ["O", 0.9671, 0.6276, 0.6582], ["O", 0.4342, 0.8676, 0.3931], ["O", 0.1431, 0.8643, 0.6536], ["O", 0.1193, 0.4158, 0.8034], ["O", 0.7821, 0.0412, 0.6781], ["O", 0.7487, 0.2137, 0.7659], ["Ga", 0.4748, 0.5595, 0.7003], ["O", 0.993, 0.426, 0.461], ["Sc", 0.9589, 0.5799, 0.4966], ["O", 0.0394, 0.7788, 0.5526], ["Ga", 0.0102, 0.6346, 0.7345], ["O", 0.5275, 0.5773, 0.515], ["Sc", 0.9556, 0.044, 0.7021], ["Ga", 0.8203, 0.4683, 0.2888], ["Sc", 0.4361, 0.2476, 0.3986], ["O", 0.3332, 0.9723, 0.5149], ["O", 0.797, 0.3355, 0.5701], ["O", 0.7227, 0.5726, 0.7701], ["Ga", 0.6039, 0.4875, 0.617], ["O", 0.917, 0.2552, 0.367], ["Sc", 0.4228, 0.6573, 0.5551], ["Ga", 0.193, 0.047, 0.6381], ["Ga", 0.152, 0.8824, 0.4926], ["Ga", 0.2438, 0.3868, 0.7642], ["O", 0.6903, 0.4147, 0.6711], ["O", 0.3531, 0.0469, 0.3944], ["Sc", 0.5961, 0.5835, 0.3373], ["Sc", 0.2143, 0.3515, 0.6409], ["O", 0.2275, 0.6267, 0.3758], ["O", 0.7596, 0.4307, 0.4758], ["O", 0.5337, 0.7506, 0.7094], ["Sc", 0.5031, 0.2387, 0.658], ["Sc", 0.9418, 0.3237, 0.7456], ["O", 0.6076, 0.1281, 0.6426], ["Sc", 0.8814, 0.8418, 0.4133], ["O", 0.7105, 0.315, 0.2563], ["O", 0.5606, 0.6227, 0.6278], ["O", 0.5616, 0.8617, 0.5923], ["O", 0.2668, 0.2539, 0.8055], ["Sc", 0.2987, 0.3132, 0.2957], ["O", 0.4653, 0.6237, 0.3929], ["O", 0.2764, 0.028, 0.8101], ["Sc", 0.7032, 0.3814, 0.7602], ["H", 0.0764, 0.155, 0.2291], ["H", 0.8562, 0.6633, 0.2374], ["H", 0.4246, 0.7478, 0.2534], ["H", 0.6655, 0.6905, 0.2261], ["H", 0.3323, 0.3636, 0.8652], ["H", 0.7235, 0.8016, 0.8705], ["H", 0.1487, 0.5094, 0.8112], ["H", 0.3575, 0.4689, 0.9123]]}, "definitions": "The barrier for holes is the channel's valence edge less the insulator's, and that for electrons is the insulator's conduction edge less the channel's. By our own rule, the glass's valence edge passes over one filled level for every 20 anions, which in oxides usually puts it 0.2 to 0.7 eV under the highest, and with nitrogen can put it further. Its conduction edge passes over up to as many empty levels that are spread over fewer than ten atoms.", "run_times": ["r²SCAN and HSE06 on the channel in our DFT code, 2 runs (3 to 12 atoms): 24 to 45 s each on 16 vCPUs (AMD EPYC, Intel Xeon).", "melt, quench and vibrations of the glass with PET-MAD, 6 runs (115 atoms): 1,354 to 2,599 s each on 4 vCPUs (AMD EPYC, Intel Xeon).", "r²SCAN relaxation of the glass in our DFT code, 6 runs (115 atoms): 100 to 635 s each on 16 vCPUs (AMD EPYC, Intel Xeon).", "levels of the glass in our DFT code, once with HSE06 and twice with dielectric-dependent PBE0, 6 runs (115 atoms): 388 to 642 s each on 16 vCPUs (AMD EPYC).", "melt and quench of the film with PET-MAD, 16 runs (142 atoms): 1,538 to 1,865 s each on 4 vCPUs (AMD EPYC, Intel Xeon).", "relaxation of the sheet on the film with PET-MAD and D3, 16 runs (178 atoms): 248 to 851 s each on 4 vCPUs (AMD EPYC, Intel Xeon).", "r²SCAN+rVV10 relaxation of the stack in our DFT code, 16 runs (178 atoms): 82 to 169 s each on 16 vCPUs (AMD EPYC, Intel Xeon)."]}